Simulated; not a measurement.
{"formula": "NbV2O6", "space_group": "P1", "property": "Bader charges", "method": {"name": "r²SCAN+U (U = 1 eV on V), with Bader's analysis of the density", "program": "our DFT code", "known_error": "In our tests on over 100 crystals, our DFT code's and VASP's mean charges of an element differed by 0.01 e in the median, and by about 0.3 e at most, in perchlorates, where our DFT code's match a calculation with all the electrons."}, "notes": ["Sites are numbered by element in the order of the structure's list, and are given only where an element's atoms differ by 0.05 e or more.", "A Bader charge is not an oxidation state: in a salt it's usually smaller, and in an alloy it also counts how the atoms share the space.", "Our own script averages the atoms' charges, and gives any maximum of the density on a bond between two like atoms of a non-metal or metalloid to those atoms.", "The remaining notes are on the crystal's structure and ground state.", "In our tests on oxides, the gap in r²SCAN with a U missed measured ones by 0.5 eV on average, and was about as often too wide as too narrow.", "r²SCAN+U can choose the wrong magnetic order, or give one to a crystal that really has none."], "values": {"mean_charges_e": {"Nb": 2.82, "V": 2.1, "O": -1.17}, "charges_of_unlike_sites_e": {"V1": 1.99, "V2": 2.2, "O1": -1.2, "O2": -1.19, "O3": -1.17, "O4": -1.1, "O5": -1.25, "O6": -1.09}, "mean_basin_volumes_Å3": {"Nb": 10.0, "V": 7.5, "O": 13.0}}, "structure": {"cell": {"a": 3.711, "b": 5.093, "c": 6.162, "alpha": 67.98, "beta": 78.98, "gamma": 73.45}, "sites": [["Nb", "1a", 0, 0, 0], ["V", "1a", 0.3406, 0.2133, 0.3736], ["V", "1a", 0.9688, 0.6927, 0.5639], ["O", "1a", 0.1274, 0.277, 0.6838], ["O", "1a", 0.1777, 0.6304, 0.2644], ["O", "1a", 0.4741, 0.1386, 0.0553], ["O", "1a", 0.4928, 0.7565, 0.5475], ["O", "1a", 0.892, 0.1128, 0.3434], ["O", "1a", 0.9295, 0.7655, 0.857]], "relaxed_in": "r²SCAN+U (U = 1 eV on V)", "starting_structure": "a calculated one from the Alexandria database"}, "ground_state": {"method": "r²SCAN+U", "program": "our DFT code", "energy_above_hull_meV_per_atom": 67, "magnetic_order": "antiferromagnetic"}, "run_times": {"this_property": ["Our DFT code, r²SCAN+U single point with Bader charges (18 atoms, 240 k-points, spin-polarised): 57 s on 16 vCPUs (AMD EPYC)."]}}